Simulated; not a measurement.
{"formula": "Zr5TiGa3", "space_group": "P6_3/mcm", "property": "electric field gradients and quadrupole couplings", "method": {"name": "r²SCAN", "program": "dft", "known_error": "In our tests on 74 crystals, none a known magnet or with a U, 83 quadrupole couplings lay typically 10% from the measured ones, but small ones can be far off, and in four salts with nearly degenerate d orbitals Fe's Mössbauer splittings were mostly 1.6 to 3 times too large."}, "notes": ["The gradients are for atoms at rest. Vzz is the tensor's principal value of largest size. A coupling is the size of eQVzz/h, for the isotope's tabulated quadrupole moment Q (Stone, IAEA, INDC(NDS)-0833, 2021). A site's number counts its element's sites in the structure's order.", "The gradients are those of the magnetic state, whose order, uneven filling of the orbitals or slight distortion can give a site a gradient or an asymmetry that the structure's symmetry forbids. Where it makes a site's atoms differ, the largest is given. An NQR line leaves out the hyperfine field of that order, which would split it.", "The remaining notes are on the crystal's structure and ground state.", "r²SCAN can give a metal moments that are too large, or that the real one lacks, and can choose the wrong order."], "caution": "Some of these results are doubtful; see the notes after them.", "structure": {"cell": {"a": 8.353, "c": 5.809}, "sites": [["Zr", "4d", "1/3", "2/3", 0], ["Zr", "6g", 0.3206, 0, 0.25], ["Ti", "2b", 0, 0, 0], ["Ga", "6g", 0.6584, 0, 0.25]], "relaxed_in": "r²SCAN", "starting_structure": "a calculated one from the Alexandria database"}, "values": {"sites": {"Zr1": {"Vzz_1e21_V_per_m2": 4.72, "asymmetry": 0.02, "isotope": "91Zr", "quadrupole_coupling_size_MHz": 20.1, "highest_NQR_line_MHz": 6.03}, "Zr2": {"Vzz_1e21_V_per_m2": -6.13, "asymmetry": 0.22, "isotope": "91Zr", "quadrupole_coupling_size_MHz": 26.1, "highest_NQR_line_MHz": 7.76}, "Ti": {"Vzz_1e21_V_per_m2": -1.14, "asymmetry": 0.02, "isotope": "49Ti", "quadrupole_coupling_size_MHz": 6.8, "highest_NQR_line_MHz": 1.46}, "Ga": {"Vzz_1e21_V_per_m2": -3.16, "asymmetry": 0.01, "Vzz_axis": "at right angles to c", "isotope": "69Ga", "quadrupole_coupling_size_MHz": 13.1, "highest_NQR_line_MHz": 6.53}}}, "ground_state": {"method": "r²SCAN", "program": "dft", "energy_above_hull_meV_per_atom": 47, "magnetic_order": "antiferromagnetic"}, "notes_on_the_results": {"notes": ["Among the atoms of Ga, Vzz lies along 3 different directions.", "By Löwdin's projections, Ga's p orbital along the axis of Vzz holds 0.92 electrons, and the two across it 0.88 each on average. These counts move charge from anions to cations, so they compare only between sites with like neighbours, and to about 0.03 electron. In our tests an imbalance of under 0.2 electron followed the gradient poorly.", "At Zr1, Zr2 and Ti, a coarser mesh of k-points may change the gradient by up to a quarter, or by 0.04 × 10²¹ V/m² where it is small."]}, "run_times": {"this_property": ["r²SCAN single point with electric field gradients, 2 runs (36 atoms, spin-polarised): 1.8 min (105 k-points) and 1.9 min (144 k-points) on 16 vCPUs (Intel Xeon).", "r²SCAN single point (36 atoms, 162 k-points, spin-polarised): 3.0 min on 16 vCPUs (Intel Xeon).", "Together these used 1.8 vCPU-hours."]}}